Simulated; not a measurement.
{"formula": "NiAgSn6", "space_group": "R-3", "property": "relaxed structure and formation energy", "method": {"name": "r²SCAN", "program": "dft", "known_error": "On alloys and other crystals with few anions or none in our tests, it missed measured formation enthalpies by 0.05 eV per atom and volumes by 1.5% on average. Its competing phases and elements may have used any of our builds. Put on one zero, their energies agreed within 0.13 meV per atom in nine of ten, but about one magnetic run in fifty ended in another state."}, "notes": ["A learned potential took the relaxation's first steps, and DFT finished it. No distortion of lower symmetry was looked for, except any that an order of spins or orbitals brings, so the crystal may be unstable against one.", "The values with spin–orbit coupling rest on a further run, with no atom moved. All the others leave it out.", "The hull is built from a list of measured and predicted phases of these elements, in the same method. Most of those were relaxed by a learned potential and then loosely by DFT, which in a few left the potential's cell as it was.", "In our tests the cohesive energies of 22 transition metals missed by 0.4 eV per atom on average, and a compound carries its elements' errors in proportion.", "The states at the Fermi level are averaged over about 0.1 eV.", "The formation energy is relative to ferromagnetic fcc Ni, fcc Ag and grey Sn.", "Our list of phases has no other structure of this formula, so none was compared.", "r²SCAN puts grey tin, the reference for Sn, about 0.1 eV per atom too far below white tin, the metal (against the real difference in Mehl et al., arXiv:2010.07168). So a metal's formation energy can be about 0.1 eV too high for each Sn atom, as our fit to measured intermetallics also finds, with a wide scatter. That changes its energy above the hull only where elemental Sn is a competing phase."], "values": {"formation_energy_eV_per_atom": 0.1, "energy_above_hull_meV_per_atom": 153, "cohesive_energy_eV_per_atom": 3.29, "band_gap_eV": 0.0, "states_at_fermi_level_per_eV_per_atom": 0.41, "unenhanced_sommerfeld_coefficient_mJ_per_K2_per_mol_of_atoms": 0.97, "density_g_per_cm3": 7.54, "volume_Å3_per_atom": 24.19, "magnetic_order": "none", "formation_energy_with_spin_orbit_eV_per_atom": 0.103, "band_gap_with_spin_orbit_eV": 0.0, "states_at_fermi_level_with_spin_orbit_per_eV_per_atom": 0.41, "dimensions_of_bonding": 3, "is_polar": false, "nearest_neighbours_Å": {"Ni–Sn": 2.53, "Ag–Sn": 2.87}, "neighbours": {"Ni": "6 Sn at 2.53 Å [octahedron, angles 84 to 96°]", "Ag": "6 Sn at 2.87 Å [octahedron, angles 81 to 99°]", "Sn": "1 Ni at 2.53 Å, 1 Ag at 2.87 Å and 3 Sn (1 at 3.14 and 2 at 3.16 Å)"}, "lowest_mixture_of_other_formulas": [{"formula": "Sn", "share_of_atoms": 0.625}, {"formula": "NiSn", "space_group": "P6_3/mmc", "share_of_atoms": 0.25, "formation_energy_eV_per_atom": -0.21}, {"formula": "Ag", "share_of_atoms": 0.125}], "energy_above_that_mixture_meV_per_atom": 153}, "structure": {"cell": {"a": 6.465, "c": 16.04}, "sites": [["Ni", "3a", 0, 0, 0], ["Ag", "3b", 0, 0, 0.5], ["Sn", "18f", 0.0334, 0.4053, 0.4137]], "relaxed_in": "r²SCAN", "before_relaxation": {"source": "a calculated one from the Alexandria database", "space_group": "R-3", "cell": {"a": 6.513, "c": 16.312}, "sites": [["Ni", "3a", 0, 0, 0], ["Ag", "3b", 0, 0, 0.5], ["Sn", "18f", 0.0339, 0.4047, 0.4139]]}}, "notes_on_the_results": {"notes": ["No moments survive from a start with parallel spins."]}, "run_times": {"relaxation_and_ground_state": ["The learned potential PET-OMat, first guess at the structure, which DFT may not use (8 atoms): 10 s on 4 vCPUs (Intel Xeon).", "r²SCAN single point, 4 runs (8 atoms): from 14 s (6×6×6 k-mesh, light settings) to 24 s (6×6×6 k-mesh, spin-polarised, light settings) on 4 vCPUs, summing to 74 s.", "r²SCAN relaxation, 2 runs (8 atoms): 7 s (6×6×6 k-mesh, 6 steps) and 18 s (448 k-points, 4 steps) on 16 vCPUs.", "r²SCAN single point with band energies (8 atoms, 6×6×6 k-mesh, bands at 172 k-points): 10 s on 16 vCPUs (AMD EPYC).", "r²SCAN single point with density of states (8 atoms, 98 k-points, 784-point k-mesh for the density of states): 5 s on 16 vCPUs (AMD EPYC).", "r²SCAN+SOC single point with density of states (8 atoms, 98 k-points, 784-point k-mesh for the density of states): 14 s on 16 vCPUs (AMD EPYC).", "Together these used 20 vCPU-minutes."]}}